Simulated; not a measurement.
{"formula": "KTl", "space_group": "P6_3/mmc", "property": "Seebeck coefficient against doping and temperature", "of": {"carriers": "holes"}, "method": {"name": "Boltzmann equation at a constant relaxation time, on HSE06's bands with spin–orbit coupling, as our own script fitted them to its levels and r²SCAN's", "program": "The DFT code and BoltzTraP2 26.3.1", "known_error": "In our tests on five undoped semimetals at 300 K, it had the wrong sign in two, and missed the measured coefficients by 8 to 79 μV/K, while it gave another, Fe₂VAl, a false gap of about 1 eV. In later tests with the DFT code on ScAs and WSi₂, whose bands overlap by over 1 eV, it had the right signs, and missed their small coefficients by up to 7 μV/K. In our tests on 16 doped crystals with gaps under 1 eV in r²SCAN, it missed 66 measured coefficients by 20 μV/K in the median, and nine in ten by under 70."}, "notes": ["BoltzTraP2 interpolated the bands from 214 k-points that symmetry leaves distinct, and misses further points near the edges by about 4 meV.", "Each mass is that of one parabolic band with as many holes and the same conductivity or Seebeck coefficient. Those are of the holes alone, and count the undoped crystal's own among them.", "The values without an axis are for grains of all orientations side by side.", "While one sign of carrier conducts, the coefficient depends on how the relaxation time changes with energy, and not on its length. The second set of values has scattering in proportion to the density of states, which in doped crystals missed measurements by more, nearly always falling short, and sometimes had the wrong sign. Among undoped semimetals it had the measured sign in CoSi, NbP, NbAs, TaAs and ScAs, but on r²SCAN's bands not in Fe₂VAl.", "The highest power factor is sought among the dopings of 10¹⁷ to 10²¹ per cm³ that give the coefficient the carriers' own sign, and leave the Fermi level within 0.5 eV of the overlap.", "Doping only moves the Fermi level in the static crystal's bands, which is crude at 10²¹ per cm³. Phonon drag and polarons are left out, and whether the crystal can be so doped or so heated isn't calculated.", "The remaining notes are on the crystal's structure and ground state.", "A real form can lie above another if it is made at high pressure or temperature. DFT can also misrank two forms, as r²SCAN puts rutile above anatase, and hcp Co above bcc."], "caution": "Some of these results are doubtful; see the notes after them.", "structure": {"cell": {"a": 5.372, "c": 12.526}, "sites": [["K", "4f", "1/3", "2/3", 0.5913], ["Tl", "2b", 0, 0, 0.25], ["Tl", "2c", "1/3", "2/3", 0.25]], "relaxed_in": "r²SCAN", "starting_structure": "a calculated one from the Materials Project"}, "values": {"net_doping_per_cm3": [1e+18, 1e+19, 1e+20, 1e+21], "seebeck_coefficient_microvolt_per_K": {"300 K": [36, 102, 121, 39], "600 K": [14, 31, 127, 73], "900 K": [1, 8, 72, 100]}, "seebeck_coefficient_with_scattering_by_density_of_states_microvolt_per_K": {"300 K": [11, 5, -2, 21], "600 K": [-8, -7, 7, 37], "900 K": [1, 2, 12, 45]}, "seebeck_coefficient_by_axis_microvolt_per_K": {"a": {"300 K": [31, 96, 117, 37], "600 K": [12, 28, 119, 68], "900 K": [2, 9, 67, 94]}, "c": {"300 K": [110, 164, 160, 49], "600 K": [33, 60, 183, 92], "900 K": [-6, 4, 95, 123]}}, "conductivity_over_relaxation_time_1e18_per_ohm_m_s": {"300 K": [2.2, 2.4, 8.9, 49], "600 K": [6.3, 6.4, 9.1, 49], "900 K": [12, 12, 13, 48]}, "conductivity_over_relaxation_time_by_axis_1e18_per_ohm_m_s": {"a": {"300 K": [3.0, 3.4, 12, 59], "600 K": [8.6, 8.6, 12, 59], "900 K": [16, 16, 17, 57]}, "c": {"300 K": [0.45, 0.56, 2.5, 29], "600 K": [1.9, 2.0, 3.3, 29], "900 K": [5.4, 5.4, 6.0, 29]}}, "undoped_seebeck_coefficient_microvolt_per_K": {"300 K": 28, "600 K": 12, "900 K": 0}, "undoped_seebeck_coefficient_with_scattering_by_density_of_states_microvolt_per_K": {"300 K": 11, "600 K": -8, "900 K": 1}, "undoped_seebeck_coefficient_by_axis_microvolt_per_K": {"a": {"300 K": 22, "600 K": 10, "900 K": 1}, "c": {"300 K": 102, "600 K": 30, "900 K": -7}}, "undoped_conductivity_over_relaxation_time_1e18_per_ohm_m_s": {"300 K": 2.2, "600 K": 6.3, "900 K": 12}, "undoped_conductivity_over_relaxation_time_by_axis_1e18_per_ohm_m_s": {"a": {"300 K": 3.0, "600 K": 8.6, "900 K": 16}, "c": {"300 K": 0.44, "600 K": 1.9, "900 K": 5.4}}, "undoped_carriers_of_each_sign_per_cm3": {"300 K": 8.9e+18, "600 K": 4.1e+19, "900 K": 1e+20}, "fermi_level_below_the_valence_band_top_eV": {"300 K": [0.03, 0.05, 0.11, 0.32], "600 K": [0.02, 0.03, 0.08, 0.31], "900 K": [0.02, 0.02, 0.06, 0.29]}, "conductivity_mass_in_electron_masses": {"300 K": [0.22, 0.23, 0.32, 0.57], "600 K": [0.37, 0.37, 0.41, 0.58], "900 K": [0.46, 0.47, 0.48, 0.6]}, "seebeck_mass_in_electron_masses": {"300 K": [0.66, 0.75, 1.0, 1.3], "600 K": [1.0, 1.0, 1.1, 1.3], "900 K": [1.1, 1.1, 1.1, 1.2]}, "highest_power_factor_over_relaxation_time_1e10_W_per_m_K2_s": {"300 K": 13, "600 K": 27, "900 K": 48}, "doping_at_that_power_factor_per_cm3": {"300 K": 9e+19, "600 K": 5e+20, "900 K": 9e+20}, "seebeck_coefficient_at_that_power_factor_microvolt_per_K": {"300 K": 128, "600 K": 100, "900 K": 103}, "overlap_of_these_bands_eV": 0.03}, "ground_state": {"method": "r²SCAN", "program": "dft", "energy_above_hull_meV_per_atom": 35, "magnetic_order": "none"}, "notes_on_the_results": {"notes": ["The bands are r²SCAN's, corrected by a fit to HSE06's own levels at 52 k-points. Near the edges the fit misses a point that is left out of it by about 11 meV, on average.", "The bands have an overlap of 0.03 eV, against a gap of 0.02 eV in r²SCAN with spin–orbit coupling. A narrow gap or an overlap can change much with the method, and these results with it. HSE06 was made self-consistent on a thin k-mesh, which can widen a narrow gap by about 0.05 eV.", "Within 0.3 eV of their top, the valence bands have maxima at H (2 valleys) and at H (2 valleys, 0.11 eV lower). Near the valence band's top the fit misses one of HSE06's own levels by 27 meV, so a valley there may be only the fit's, and the holes' masses and coefficients may be well off. Valleys with a barrier of under 15 meV between them count as one.", "If the real crystal has a gap, even HSE06 may leave it too narrow or closed, since the structure was relaxed without one, which can move the bonds that set it.", "The undoped crystal's own electrons and holes change the coefficient by 10 μV/K or more up to 10¹⁹ per cm³ at 300 K, up to 10²⁰ at 600 K and up to 10²⁰ at 900 K, and the second set's often at heavier doping and lower temperature too. Those values hang on the overlap, and on giving electrons and holes the same relaxation time.", "The undoped values hang on the overlap, and the coefficient above all on the assumption that electrons and holes have the same relaxation time. At 600 K the two sets disagree even in its sign, so the bands alone don't settle it.", "The remaining notes are on the crystal's structure and ground state.", "The crystal lies 35 meV per atom above another structure of this formula, one from the Materials Project in space group Cmce.", "The ground state's bands, in r²SCAN, touch or overlap only slightly, and that functional can close a real gap.", "Spin–orbit coupling takes the ground state's density of states at the Fermi level from 0.15 to 0.07 per eV per atom."]}, "run_times": {"this_property": ["r²SCAN+SOC single point with band energies, 8 runs (8 atoms, 256 k-points): from 9 s (bands at 4 k-points) to 40 s (bands at 82 k-points) on 16 vCPUs (Intel Xeon), summing to 2.6 min.", "Gaussian-process model of a hybrid's correction to the bands, 4 runs: 1 s each on 4 vCPUs (AMD EPYC), summing to 4 s.", "HSE06+SOC single point with band energies, 3 runs (8 atoms, 18 k-points, light settings): from 2.2 min (bands at 14 k-points) to 3.6 min (bands at 18 k-points) on 16 vCPUs (Intel Xeon), summing to 8.1 min.", "BoltzTraP2, band interpolation and Boltzmann transport (8 atoms, 7 bands, 214 irreducible k-points): 6 s on 4 vCPUs (AMD EPYC).", "BoltzTraP2, band interpolation and search for valleys (8 atoms, 7 bands, 214 irreducible k-points): 5 s on 4 vCPUs (AMD EPYC).", "Together these used 2.9 vCPU-hours."]}}